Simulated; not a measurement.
{"formula": "Ag9Zn2In", "space_group": "P4/mmm", "property": "orbital make-up of the electronic states", "method": {"name": "r²SCAN, with Löwdin's projections of the states", "program": "our DFT code", "known_error": "In our tests on 61 crystals, our DFT code and VASP agreed within 0.05 eV on a centre and 1 point on a share nine times in ten, but another choice of orbitals often changes a share by 10 to 60% of itself, and typically moves a centre by 0.1 eV, or by 0.3 for an early metal's d and 0.7 for a metal's p."}, "notes": ["Our DFT code projects the states on free atoms' orbitals, made orthogonal by Löwdin's method, and our own script averages over energy, so counts and shares are approximate.", "A shell's centre is the mean energy of the middle 80% of its filled states, over all its element's atoms, and its marks are the means around their 10% and 90% points. Its count includes its share of the bonds, so a formally empty shell has one too.", "In our tests against measurement (in arXiv:1505.05245 and arXiv:2007.11150), r²SCAN put the d states of Zn and Cd 1.6 to 3.2 eV too high.", "Energies are from the Fermi level, and states are counted down to −12 eV, or −17 for Zn 3d, In 5s and In 5p. A shell may have gaps between its marks, so its centre is a mean and needn't be a level. Weight in a distant band can pull a mark far out, and the centre too.", "Densities of states are of both spins, and are converged to about 5%, except beside narrow peaks and in dips. Those at the Fermi level are averaged over about 0.1 eV, so beside a steep edge they take in its tail.", "These states are calculated without spin–orbit coupling, which would split In 5p."], "caution": "Some of these results are doubtful; see the notes after them.", "structure": {"cell": {"a": 4.107, "c": 12.161}, "sites": [["Ag", "1a", 0, 0, 0], ["Ag", "2e", 0, 0.5, 0.5], ["Ag", "2g", 0, 0, 0.3387], ["Ag", "4i", 0, 0.5, 0.1766], ["Zn", "2h", 0.5, 0.5, 0.3383], ["In", "1c", 0.5, 0.5, 0]], "relaxed_in": "r²SCAN", "starting_structure": "a calculated one from the Alexandria database"}, "values": {"filled_shells": {"Ag 4d": {"electrons_per_atom": 9.9, "centre_eV": -5.05, "lower_mark_eV": -6.3, "upper_mark_eV": -3.8}, "Zn 3d": {"electrons_per_atom": 10.0, "centre_eV": -7.68, "lower_mark_eV": -7.8, "upper_mark_eV": -7.0}, "In 5s": {"electrons_per_atom": 1.4, "centre_eV": -5.91, "lower_mark_eV": -8.5, "upper_mark_eV": -1.4}, "In 5p": {"electrons_per_atom": 2.7, "centre_eV": -3.32, "lower_mark_eV": -6.6, "upper_mark_eV": -0.4}}, "states_at_the_fermi_level_per_eV_per_atom": 0.28, "mean_states_per_eV_per_atom_in_ranges_from_the_fermi_level": {"−1.5 to 0 eV": 0.27, "−0.3 to 0 eV": 0.3, "0 to 0.3 eV": 0.23, "0 to 1.5 eV": 0.26}, "shares_at_the_fermi_level_percent": {"In 5p": 18, "Ag 4d": 12, "In 5s": 3, "the rest": 67}, "states_at_the_fermi_level_per_eV_per_atom_of_its_element": {"Ag 4d": 0.044, "Zn 3d": 0.004, "In 5s": 0.088, "In 5p": 0.6}}, "ground_state": {"method": "r²SCAN", "program": "our DFT code", "energy_above_hull_meV_per_atom": 18, "magnetic_order": "none"}, "notes_on_the_results": {"notes": ["Within 1.5 eV of the Fermi level the density of states, per eV and atom and averaged over about 0.1 eV, is highest (0.31) at −0.30 eV. Within 1.5 eV of the Fermi level it is lowest (0.17) at −1.45 eV.", "The rest of the states lies in shells that aren't named, such as most elements' outer s, or in no orbital, as between the atoms. At the Fermi level it is so large that the named shells are a poor description. Most metals' empty p shells aren't projected on, so their neighbours' counts and shares take in part of that weight."]}, "run_times": {"this_property": ["Our DFT code, r²SCAN single point with density of states (12 atoms, 243 k-points, 1,536-point k-mesh for the density of states): 38 s on 16 vCPUs (Intel Xeon)."]}}